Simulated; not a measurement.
{"formula": "BaNiIrCu", "space_group": "R3m", "property": "electric field gradients and quadrupole couplings", "method": {"name": "r²SCAN", "program": "our DFT code", "known_error": "These runs use's own PAW data, which differ from the ground state's."}, "notes": ["The gradients are for atoms at rest. Vzz is the tensor's principal value of largest size. A coupling is the size of eQVzz/h, for the isotope's tabulated quadrupole moment Q (Stone, IAEA, INDC(NDS)-0833, 2021).", "Spin–orbit coupling is left out, which can move the gradients at and beside Ir. In our tests it moved some heavy elements' by next to nothing, and Bi's in Bi₂Se₃ by over half."], "caution": "Some of these results are doubtful; see the notes after them.", "structure": {"cell": {"a": 4.236, "c": 16.201}, "sites": [["Ba", "3a", 0, 0, 0], ["Ni", "3a", 0, 0, 0.1821], ["Ir", "3a", 0, 0, 0.5052], ["Cu", "3a", 0, 0, 0.8151]], "relaxed_in": "r²SCAN", "starting_structure": "a calculated one from the Alexandria database"}, "values": {"sites": {"Ba": {"Vzz_1e21_V_per_m2": -18.4, "asymmetry": 0.0, "isotope": "137Ba", "quadrupole_coupling_size_MHz": 105, "highest_NQR_line_MHz": 52.6}, "Ni": {"Vzz_1e21_V_per_m2": -7.61, "asymmetry": 0.0, "isotope": "61Ni", "quadrupole_coupling_size_MHz": 29.8, "highest_NQR_line_MHz": 14.9}, "Ir": {"Vzz_1e21_V_per_m2": 8.85, "asymmetry": 0.0, "Vzz_axis": "along c", "isotope": "191Ir", "quadrupole_coupling_size_MHz": 175, "highest_NQR_line_MHz": 87.3}, "Cu": {"Vzz_1e21_V_per_m2": 3.7, "asymmetry": 0.0, "isotope": "63Cu", "quadrupole_coupling_size_MHz": 19.7, "highest_NQR_line_MHz": 9.85}}}, "ground_state": {"method": "r²SCAN", "program": "our DFT code", "energy_above_hull_meV_per_atom": 38, "magnetic_order": "none"}, "notes_on_the_results": {"notes": ["By Löwdin's projections in our DFT code, Ir's d orbitals hold 8.23 electrons, and dxy + dx²−y² − (dxz + dyz)/2 − dz² is −0.45, with z along the axis of Vzz. These counts move charge from anions to cations, so they compare only between sites with like neighbours, and to about 0.03 electron. A positive imbalance makes Vzz more positive, but uneven p orbitals, which aren't counted, often outweigh it.", "The gradient at Ir is less sure than the known error says.", "The gradient at Ni is less sure than the known error says. In our repeats of gradients over 0.3 × 10²¹ V/m² that passed our other checks, our DFT code's and VASP's sizes differed by over a quarter at 17 of 48 sites of Ni, against 4% of the sites of most other elements.", "At Ba, Ni and Cu, a coarser mesh of k-points may change the gradient by up to a quarter, or by 0.04 × 10²¹ V/m² where it is small."]}, "run_times": {"this_property": ["Our DFT code, r²SCAN single point with electric field gradients (4 atoms, 12,544 k-points): 2.2 min on 4 vCPUs (Intel Xeon).", "Our DFT code, r²SCAN single point with electric field gradients on a coarser k-mesh as a check (4 atoms, 5,324 k-points): 61 s on 4 vCPUs (Intel Xeon).", "Our DFT code, r²SCAN single point (4 atoms, 2,560 k-points): 49 s on 4 vCPUs (AMD EPYC).", "Together these used 16 vCPU-minutes."]}}